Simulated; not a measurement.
{"formula": "RbIBr3", "space_group": "Pmmn", "property": "Bader charges", "method": {"name": "r²SCAN+rVV10, with Bader's analysis of the density", "program": "our DFT code", "known_error": "In our tests on over 100 crystals, our DFT code's and VASP's mean charges of an element differed by 0.01 e in the median, and by about 0.3 e at most, in perchlorates, where our DFT code's match a calculation with all the electrons."}, "notes": ["A Bader charge is not an oxidation state: in a salt it's usually smaller, and in an alloy it also counts how the atoms share the space.", "Our own script averages the atoms' charges, and gives any maximum of the density on a bond between two like atoms of a non-metal or metalloid to those atoms.", "Electrons between the atoms, as in an electride, count as an atom's unless the density has a maximum there.", "The values leave out spin–orbit coupling."], "caution": "The crystal's structure or ground state is in some doubt; see the notes after the results.", "values": {"mean_charges_e": {"Rb": 0.87, "I": 0.47, "Br": -0.45}, "mean_basin_volumes_Å3": {"Rb": 30.0, "I": 32.9, "Br": 38.7}}, "structure": {"origin_choice": 2, "cell": {"a": 6.918, "b": 8.664, "c": 6.078}, "sites": [["Rb", "2a", 0.25, 0.25, 0.104], ["I", "2b", 0.25, 0.75, 0.5931], ["Br", "2b", 0.25, 0.75, 0.0931], ["Br", "4e", 0.25, 0.0596, 0.609]], "relaxed_in": "r²SCAN+rVV10", "starting_structure": "a calculated one from the Alexandria database"}, "ground_state": {"method": "r²SCAN+rVV10", "program": "our DFT code", "energy_above_hull_meV_per_atom": 61, "magnetic_order": "none"}, "notes_on_the_results": {"notes": ["The remaining notes are on the crystal's structure and ground state.", "The crystal's relaxation began in space group P2_1/m with 10 atoms in the primitive cell, and ended within 0.03 Å of the higher symmetry of space group Pmmn.", "Another structure of this formula, one from Alexandria in space group Pmmn too but with its atoms arranged differently, lies 5 meV per atom below the crystal.", "In our runs, under 1% of the halogen-rich crystals that began from a measured structure were metals without moments. So the real crystal may distort, split its valences or take moments, and have a gap, though HSE06 seldom opened one in such a metal's own structure."]}, "run_times": {"this_property": ["Our DFT code, r²SCAN+rVV10 single point with Bader charges (10 atoms, 240 k-points): 22 s on 16 vCPUs (Intel Xeon)."]}}